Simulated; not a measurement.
{"formula": "Mn2CoSi", "space_group": "F-43m", "property": "magnetocrystalline anisotropy and orbital moments", "method": {"name": "r²SCAN with spin–orbit coupling, by second variation with a local stand-in for r²SCAN's exchange–correlation kernel in the spins' response", "program": "dft", "known_error": "We haven't tested its orbital moments against measurements."}, "notes": ["Orbital moments are means over a site's atoms, within atomic spheres, in second variation, and positive where parallel to the atom's spin.", "The finest k-mesh has 1,024 points, with 38 empty bands and a smearing of 0.1 eV.", "The remaining notes are on the crystal's structure and ground state.", "r²SCAN puts the magnetic metals Cr, Fe and Co too low in energy beside many of their compounds, so one that has been made can seem unstable, most of all where that element is among its competing phases.", "r²SCAN can give a metal moments that are too large, or that the real one lacks, and can choose the wrong order.", "r²SCAN's large moments on Mn made several metals' volumes over 5% too large in our tests."], "values": {"anisotropy_constant_MJ_per_m3": null, "spin_magnetisation_T": 0.78, "orbital_moments_μB": {"spins along a": {"Mn1": 0.021, "Mn2": 0.008, "Co": 0.035}}}, "structure": {"cell": {"a": 5.637}, "sites": [["Mn", "4a", 0, 0, 0], ["Mn", "4c", 0.25, 0.25, 0.25], ["Co", "4b", 0.5, 0.5, 0.5], ["Si", "4d", 0.75, 0.75, 0.75]], "relaxed_in": "r²SCAN", "starting_structure": "a calculated one from the Materials Project"}, "ground_state": {"method": "r²SCAN", "program": "dft", "energy_above_hull_meV_per_atom": 71, "magnetic_order": "ferrimagnetic"}, "notes_on_the_results": {"notes": ["In the calculated order, spins are opposed in all of the Mn1–Mn2 pairs at 2.44 Å and in all of the Co–Mn1 pairs at 2.82 Å. An element's sites are numbered as they come in the structure. The real crystal's pattern can be another.", "Spin–orbit coupling is added to the collinear state by second variation. In r²SCAN the spin moments within atomic spheres are Mn1 −1.38, Mn2 3.08, Co 1.32, Si 0.04 μB.", "The crystal and its order are cubic, so to second order in the coupling no direction is favoured. The fourth-order constant that is left isn't calculated. In a metal it is usually some hundredths of a MJ/m³, but can be much more where an atom has a large orbital moment."]}, "run_times": {"this_property": ["r²SCAN single point with force-theorem magnetic anisotropy (4 atoms, 1,024 k-points, spin-polarised): 27 s on 4 vCPUs (AMD EPYC)."]}}